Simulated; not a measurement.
{"formula": "V2O5", "space_group": "Fdd2", "property": "Raman spectrum", "method": {"name": "harmonic modes at Γ, from force constants, Born charges and Raman tensors by perturbation theory in r²SCAN, with Placzek's formula for a powder's areas at 532 nm and 300 K, off resonance", "program": "The DFT code, with our own scripts for the modes, their symmetries and their areas", "known_error": "In our tests on 40 insulators, half of 110 measured Raman lines were met within 1.4%, and nine in ten within 7%; the line of largest area was the one that is measured strongest in 8 of 10 crystals (whose spectra we took from memory), and no efficiency was set against a measured one."}, "notes": ["Strongest means of largest area. Widths aren't calculated, and a narrow line may stand taller.", "Only a few kinds of bond are examined in naming a mode's motion, so it may also stretch others.", "Stability away from Γ wasn't calculated.", "The remaining notes are on the crystal's structure and ground state.", "In our tests on thirteen oxides of pentavalent V, the gap in r²SCAN was from 13% narrower than the measured one to 30% wider, and more often wider."], "caution": "Some of these results are doubtful; see the notes after them.", "values": {"lines_allowed_by_symmetry": 39, "strongest_line_cm-1": 1077, "strongest_line_percent_of_area": 15, "strongest_line_efficiency_1e-9_per_cm_per_sr": 96, "total_efficiency_1e-9_per_cm_per_sr": 630, "lines": [{"frequency_cm-1": 27, "symmetry": "B1", "area_percent_of_strongest": null, "kinetic_energy_and_motion": "O 55%, V 45%"}, {"frequency_cm-1": 33, "symmetry": "A1", "area_percent_of_strongest": null, "kinetic_energy_and_motion": "O 55%, V 45%"}, {"frequency_cm-1": 56, "symmetry": "B2", "area_percent_of_strongest": "<1", "kinetic_energy_and_motion": "O 92%"}, {"frequency_cm-1": 61, "symmetry": "A2", "area_percent_of_strongest": "<1", "kinetic_energy_and_motion": "O 91%"}, {"frequency_cm-1": 61, "symmetry": "B1", "area_percent_of_strongest": "<1", "kinetic_energy_and_motion": "O 98%"}, {"frequency_cm-1": 63, "symmetry": "A2", "area_percent_of_strongest": 7, "kinetic_energy_and_motion": "O 70%, V 30%"}, {"frequency_cm-1": 72, "symmetry": "A1", "area_percent_of_strongest": 44, "kinetic_energy_and_motion": "O 89%"}, {"frequency_cm-1": 131, "symmetry": "B2", "area_percent_of_strongest": "<1", "kinetic_energy_and_motion": "O 66%, V 34%"}, {"frequency_cm-1": 156, "symmetry": "A2", "area_percent_of_strongest": 6, "kinetic_energy_and_motion": "V 55%, O 45%"}, {"frequency_cm-1": 165, "symmetry": "B1", "area_percent_of_strongest": "<1", "kinetic_energy_and_motion": "O 68%, V 32%"}, {"frequency_cm-1": 175, "symmetry": "A1", "area_percent_of_strongest": 54, "kinetic_energy_and_motion": "O 92%"}, {"frequency_cm-1": 207, "symmetry": "B2", "area_percent_of_strongest": 5, "kinetic_energy_and_motion": "O 63%, V 37%"}, {"frequency_cm-1": 235, "symmetry": "B1", "area_percent_of_strongest": 11, "kinetic_energy_and_motion": "O 89%"}, {"frequency_cm-1": 267, "symmetry": "A2", "area_percent_of_strongest": 2, "kinetic_energy_and_motion": "O 94%"}, {"frequency_cm-1": 283, "symmetry": "A1", "area_percent_of_strongest": 8, "kinetic_energy_and_motion": "O 77%, V 23%"}, {"frequency_cm-1": 287, "symmetry": "B2", "area_percent_of_strongest": 18, "kinetic_energy_and_motion": "O 96%"}, {"frequency_cm-1": 301, "symmetry": "B1", "area_percent_of_strongest": 5, "kinetic_energy_and_motion": "O 68%, V 32%"}, {"frequency_cm-1": 319, "symmetry": "B2", "area_percent_of_strongest": "<1", "kinetic_energy_and_motion": "O 81%, V 19%"}, {"frequency_cm-1": 340, "symmetry": "B1", "area_percent_of_strongest": 10, "kinetic_energy_and_motion": "O 78%, V 22%"}, {"frequency_cm-1": 355, "symmetry": "A2", "area_percent_of_strongest": "<1", "kinetic_energy_and_motion": "O 81%, V 19%"}, {"frequency_cm-1": 361, "symmetry": "A1", "area_percent_of_strongest": 37, "kinetic_energy_and_motion": "O 88%"}, {"frequency_cm-1": 363, "symmetry": "B2", "area_percent_of_strongest": 12, "kinetic_energy_and_motion": "O 92%"}, {"frequency_cm-1": 364, "symmetry": "A2", "area_percent_of_strongest": 30, "kinetic_energy_and_motion": "O 93%"}, {"frequency_cm-1": 466, "symmetry": "B1", "area_percent_of_strongest": 4, "kinetic_energy_and_motion": "O 65%, V 35%"}, {"frequency_cm-1": 470, "symmetry": "A1", "area_percent_of_strongest": 99, "kinetic_energy_and_motion": "O 76%, V 24%"}, {"frequency_cm-1": 542, "symmetry": "A2", "area_percent_of_strongest": "<1", "kinetic_energy_and_motion": "V 64%, O 36%"}, {"frequency_cm-1": 560, "symmetry": "B2", "area_percent_of_strongest": 4, "kinetic_energy_and_motion": "V 82%, O 18%"}, {"frequency_cm-1": 565, "symmetry": "A2", "area_percent_of_strongest": 10, "kinetic_energy_and_motion": "V 69%, O 31%"}, {"frequency_cm-1": 576, "symmetry": "A1", "area_percent_of_strongest": 7, "kinetic_energy_and_motion": "V 73%, O 27%"}, {"frequency_cm-1": 675, "symmetry": "B1", "area_percent_of_strongest": 39, "kinetic_energy_and_motion": "O 78%, V 22%; stretches V–O"}, {"frequency_cm-1": 679, "symmetry": "B2", "area_percent_of_strongest": 44, "kinetic_energy_and_motion": "O 76%, V 24%; stretches V–O"}, {"frequency_cm-1": 682, "symmetry": "A1", "area_percent_of_strongest": 51, "kinetic_energy_and_motion": "O 78%, V 22%; stretches V–O"}, {"frequency_cm-1": 929, "symmetry": "B1", "area_percent_of_strongest": 6, "kinetic_energy_and_motion": "O 80%, V 20%; stretches V–O"}, {"frequency_cm-1": 945, "symmetry": "B2", "area_percent_of_strongest": 5, "kinetic_energy_and_motion": "O 92%; stretches V–O"}, {"frequency_cm-1": 975, "symmetry": "A2", "area_percent_of_strongest": 1, "kinetic_energy_and_motion": "O 83%, V 17%; stretches V–O"}, {"frequency_cm-1": 1059, "symmetry": "B2", "area_percent_of_strongest": "<1", "kinetic_energy_and_motion": "O 79%, V 21%; stretches V–O"}, {"frequency_cm-1": 1069, "symmetry": "A2", "area_percent_of_strongest": "<1", "kinetic_energy_and_motion": "O 78%, V 22%; stretches V–O"}, {"frequency_cm-1": 1070, "symmetry": "B1", "area_percent_of_strongest": 29, "kinetic_energy_and_motion": "O 77%, V 23%; stretches V–O"}, {"frequency_cm-1": 1077, "symmetry": "A1", "area_percent_of_strongest": 100, "kinetic_energy_and_motion": "O 74%, V 26%; stretches V–O"}], "optical_modes_by_where_symmetry_allows_them": {"Raman": "10A2", "Raman and infrared": "9A1 + 10B1 + 10B2"}, "mean_electronic_permittivity": 3.12}, "measured": ["Measured on V2O5 (Pmmn): electronic permittivity 4."], "structure": {"cell": {"a": 10.146, "b": 19.975, "c": 5.525}, "sites": [["V", "16b", 0.0423, 0.0802, 0], ["O", "8a", 0, 0, 0.1127], ["O", "16b", 0.1018, 0.372, 0.4539], ["O", "16b", 0.1345, 0.3213, 0.0006]], "relaxed_in": "r²SCAN", "starting_structure": "a calculated one from the Alexandria database"}, "ground_state": {"method": "r²SCAN", "program": "dft", "energy_above_hull_meV_per_atom": 52, "magnetic_order": "none"}, "notes_on_the_results": {"notes": ["Its lines under 50 cm⁻¹ aren't counted among the strongest, in the shares or in the efficiencies. They lie close to the laser's own line, and their areas go nearly as the inverse square of an unsure frequency. As calculated, and in percent of the strongest line above 50 cm⁻¹, those areas are 9 at 27 and 96 at 33 cm⁻¹.", "The line at 470 cm⁻¹ is 99% as strong as the strongest, so a small error could make them change places.", "In the vibration at 1077 cm⁻¹, with the largest move of an atom taken as 0.1 Å, the first-order changes of length include −0.01 to +0.13 Å for V–O (1.57 to 1.77 Å long, and changing most at 1.57).", "For the three strongest lines above 50 cm⁻¹, the sites with at least 15% of the kinetic energy are: O3 (74%) and V (26%) in the A1 line at 1077 cm⁻¹; O2 (47%), V (24%) and O1 (21%) in the A1 line at 470 cm⁻¹; O2 (52%) and O3 (40%) in the A1 line at 175 cm⁻¹. An element's sites are numbered in the structure's order.", "Polar modes are given at their transverse frequencies, with only the Raman area that is scattered within about 15 cm⁻¹ of those. Their longitudinal and oblique waves scatter at other frequencies, up to 1105 cm⁻¹, and are left out of the lines, the total and the shares.", "The remaining notes are on the crystal's structure and ground state.", "The crystal lies 52 meV per atom above another structure of this formula, one from our own calculations in space group P4/n.", "Another structure of this formula, a measured one (COD 2020756) in space group Pmmn, lies 40 meV per atom below the crystal."]}, "run_times": {"this_property": ["r²SCAN DFPT Γ-point phonons, permittivity and Born charges with their ground state (14 atoms, 48 k-points, further k-points of its own for the field's response): 34 s on 16 vCPUs (AMD EPYC).", "r²SCAN DFPT Raman tensors and χ⁽²⁾ with their ground state (14 atoms, 3×3×3 k-mesh, 4×4×4 k-mesh for the density and further k-points of its own for the field's response): 30 s on 16 vCPUs (AMD EPYC).", "Together these used 17 vCPU-minutes."]}}